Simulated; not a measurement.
{"material": "amorphous Sb₂₃Ge₇Se₄₆Te₂₄", "family": "selector and phase-change alloys", "design": {"base": "Se", "second": "Te", "second_percent": 24, "third": "Ge", "third_percent": 7, "fourth": "Sb", "fourth_percent": 23}, "nominal_atomic_percent": {"Ge": 7.0, "Sb": 23.0, "Se": 46.0, "Te": 24.0}, "method": "One cell of this glass, which learned potentials quenched from the melt and DFT then relaxed. One cell's values scatter about the glass's. The melts were cooled under a load, which was chosen to bring six trial glasses near their measured densities. So fast a quench leaves more disorder than a real glass has, and the composition may really crystallise or unmix. The cells were relaxed in r²SCAN+rVV10 at one k-point, without spin, first by VASP and then more tightly by our DFT code, which moved this cell's atoms by up to 1.67 Å. The density, the neighbours, the spectrum and HSE06's levels are our DFT code's, of the cells as it left them. The moduli, the formation energy and any dielectric constant are VASP's, of the cells as VASP had left them. A cell counts as relaxed if no force is over 0.15 eV/Å. A learned potential proposes how the ions follow a strain or a field, and directions in which it slides are pinned. That can leave one cell's modulus a fifth too high. The moduli are Voigt's averages, an upper bound. Neighbours are counted within 0.4 Å of the sum of their covalent radii but not across four-membered rings, and their means are over the atoms. The mean bond length averages each kind of bond's median. The formation energy is from the elements' crystals and molecules, whose runs had their own cutoff and k-meshes, with no correction. The electrons' responses are plain r²SCAN's. The spectrum is our DFT code's, of independent electrons on a 2×2×2 mesh, with the empty bands raised by HSE06's shift. Tauc's line is fitted where α is 100,000 to 400,000 per cm. The index is at 1550 nm, from that spectrum alone. The index leaves out the defects' absorption, below the Tauc gap or under 0.25 eV in r²SCAN. From that cut up to the foot of the range of Tauc's fit, or to 0.2 eV above the cut if that is higher, ε₂ is capped by a curve of Tauc's form, (1 − cut/E)², which is scaled to meet the spectrum there, so that ε₂ falls to zero with no step. That shape is a choice. The cut, and the share of ε₂ that the cap keeps, are the whole glass's. A nearly gapless cell's index can be a fifth from the others'. The gap between a cell's HSE06 levels is left out where its gap at Γ in r²SCAN+rVV10 is under 0.25 eV, as such a cell may have a lower state with spin.", "check_against_measurements": {"summary": "Against measurements on chalcogenide films and glasses, this method's mean error, and its root-mean-square error in a change, were: density 3% low and 4% (32 cases, and 1 with no value); Young's modulus 14% low and 20% (32 cases); index 7% high and 11% (18 cases); dielectric constant κ 4% high and 24% (8 cases, and 2 with no value); Tauc gap 22% low and 29% (27 cases). Over amorphous materials of all sorts, they were 1% high and 2% for 50 bond lengths, and 1% high and 13% for 53 coordination numbers. Between like materials the Tauc gap did no better than predicting no change. There were too few cases to judge dielectric constant κ. No formation energy or thermal conductivity was compared. The check didn't have the cap on the spectrum, or our DFT code's relaxation, spectra and levels, so the errors with those are untested.", "properties": {"density": {"bar": "met", "least_change_taken_as_resolved": "10%"}, "Young's modulus": {"bar": "missed, with an error in a change of 20%, against a bar of 13% and 44% for predicting no change", "least_change_taken_as_resolved": "22%"}, "refractive index": {"bar": "missed, with an error in a change of 11%, against a bar of 3.5% and 22% for predicting no change", "least_change_taken_as_resolved": "13%"}, "mean bond length": {"bar": "missed, with an error in a change of 2.7% among films, against a bar of 2% and 22% for predicting no change", "least_change_taken_as_resolved": "4%"}, "mean coordination number": {"bar": "missed, with an error in a change of 13% (15% among films), against a bar of 10% and 69% for predicting no change", "least_change_taken_as_resolved": "17%"}}, "failed": {"Tauc gap, between like materials": "an error in a change of 29%, against a bar of 9% and 24% for predicting no change"}}, "atoms_in_the_cell": {"Ge": 7, "Sb": 24, "Se": 48, "Te": 25}, "density_g_per_cm3": 5.257, "youngs_modulus_gpa": null, "mean_coordination": 2.538, "mean_bond_length_angstrom": 2.632, "formation_energy_ev_per_atom": -0.105, "refractive_index": 3.401, "tauc_gap_ev": 1.018, "bulk_modulus_gpa": null, "shear_modulus_gpa": null, "hse06_gap_between_levels_at_gamma_ev": null, "failures": ["It gave no response to a field. As VASP had left it, its gap in r²SCAN is under 0.25 eV, which is too narrow for a finite field."], "structure_from_the_learned_potential": {"cubic_cell_side_angstrom": 14.81, "positions_angstrom": {"Ge": [[3.978, 10.83, 5.361], [0.106, 1.961, 6.446], [10.049, 9.217, 1.777], [6.437, 2.329, 8.01], [8.71, 14.22, 13.926], [13.655, 7.071, 6.856], [0.435, 11.36, 0.628]], "Sb": [[8.863, 0.269, 2.797], [2.468, 3.028, 9.818], [13.037, 8.616, 14.799], [5.902, 7.719, 5.724], [7.625, 11.527, 4.472], [4.928, 5.745, 11.164], [6.679, 4.282, 4.87], [13.503, 1.078, 9.531], [3.35, 0.583, 6.705], [10.574, 2.388, 7.992], [1.799, 14.807, 14.768], [8.522, 7.588, 10.644], [12.076, 0.095, 4.878], [1.833, 4.758, 13.216], [7.857, 10.241, 13.857], [1.26, 11.31, 7.395], [12.146, 0.596, 13.21], [2.412, 7.84, 0.519], [8.316, 5.42, 1.829], [8.915, 13.534, 10.379], [0.098, 6.795, 10.069], [4.491, 12.093, 14.256], [12.284, 11.972, 2.542], [6.897, 11.006, 8.53]], "Se": [[1.002, 0.804, 12.36], [0.998, 6.416, 7.6], [0.561, 14.72, 7.546], [11.454, 2.003, 11.094], [3.623, 5.14, 8.903], [13.447, 12.721, 4.76], [9.044, 13.695, 5.042], [2.749, 11.421, 1.322], [6.017, 7.902, 10.039], [5.244, 9.448, 3.879], [2.667, 12.189, 12.443], [6.541, 4.77, 8.07], [8.318, 1.64, 9.262], [11.637, 14.691, 8.143], [10.918, 7.046, 1.423], [14.23, 13.486, 0.69], [3.18, 9.503, 7.176], [2.891, 12.871, 8.874], [0.118, 4.264, 10.98], [10.605, 10.236, 3.833], [4.604, 1.307, 9.153], [5.526, 12.571, 5.819], [2.289, 2.973, 6.428], [14.803, 10.144, 13.468], [7.066, 13.862, 12.249], [14.094, 1.724, 4.253], [2.157, 8.187, 3.121], [10.733, 13.221, 13.053], [3.629, 3.051, 12.191], [8.368, 10.108, 6.528], [14.214, 10.123, 2.407], [2.767, 6.988, 12.004], [13.471, 3.276, 7.764], [8.891, 10.846, 10.254], [6.588, 3.522, 2.392], [0.201, 6.517, 0.242], [8.11, 13.079, 1.126], [5.295, 9.755, 13.417], [11.008, 10.521, 0.04], [0.4, 9.876, 9.721], [8.575, 7.813, 13.249], [4.496, 5.73, 4.806], [12.455, 5.759, 5.307], [11.423, 0.223, 2.307], [7.696, 9.307, 1.491], [2.009, 11.883, 4.71], [7.238, 13.529, 8.403], [13.724, 9.43, 6.189]], "Te": [[5.971, 1.458, 5.588], [3.935, 11.165, 10.443], [9.512, 2.478, 5.119], [4.748, 0.949, 0.13], [12.28, 4.128, 14.673], [2.433, 2.812, 2.959], [3.819, 5.352, 0.692], [10.558, 4.107, 3.133], [8.686, 4.768, 11.097], [14.169, 13.732, 11.706], [13.605, 6.214, 3.022], [11.756, 10.358, 7.417], [1.377, 5.955, 3.977], [9.586, 1.791, 14.467], [4.974, 14.363, 2.466], [6.078, 6.513, 14.187], [0.774, 2.508, 0.769], [2.411, 0.08, 3.594], [11.963, 5.015, 12.192], [7.669, 4.094, 13.865], [12.21, 6.738, 8.958], [9.094, 5.327, 8.124], [8.339, 6.849, 4.551], [12.232, 7.805, 12.167], [12.925, 10.828, 9.963]]}}, "structure_relaxed_by_dft": {"cubic_cell_side_angstrom": 14.871, "positions_angstrom": {"Ge": [[4.073, 10.775, 5.398], [0.307, 1.941, 6.38], [10.109, 9.222, 1.73], [6.55, 2.458, 7.641], [8.922, 14.236, 13.859], [13.245, 7.813, 7.567], [0.543, 11.21, 0.75]], "Sb": [[8.901, 14.858, 2.684], [2.274, 3.339, 9.796], [13.29, 8.44, 0.387], [5.765, 7.558, 5.473], [8.03, 11.198, 4.351], [4.88, 6.007, 10.816], [6.778, 4.274, 4.365], [13.69, 1.198, 9.368], [3.605, 0.548, 6.719], [10.705, 2.786, 7.616], [1.827, 0.073, 14.312], [8.513, 7.785, 10.407], [12.124, 0.07, 4.91], [1.832, 5.117, 13.167], [7.99, 10.198, 13.739], [1.489, 11.326, 7.453], [12.563, 0.309, 12.873], [2.303, 7.728, 1.525], [7.953, 5.068, 0.625], [9.096, 13.58, 10.29], [0.118, 7.226, 10.394], [4.46, 12.139, 14.342], [12.435, 12.165, 2.463], [6.744, 11.331, 8.219]], "Se": [[1.012, 0.872, 12.007], [0.623, 7.018, 7.831], [0.654, 14.759, 7.449], [11.624, 1.875, 11.038], [3.404, 5.426, 8.72], [13.631, 12.863, 4.702], [9.187, 13.484, 4.892], [2.805, 11.522, 1.456], [6.018, 8.128, 9.714], [5.016, 9.36, 3.699], [2.53, 12.04, 12.6], [6.455, 4.906, 7.627], [8.559, 1.839, 8.762], [11.798, 0.265, 7.742], [11.152, 7.099, 1.572], [14.175, 13.224, 0.687], [3.415, 9.522, 7.319], [2.98, 13.006, 8.975], [0.201, 4.486, 10.978], [10.499, 10.034, 3.895], [4.807, 1.477, 8.941], [5.671, 12.45, 5.832], [2.502, 2.861, 6.091], [0.278, 9.753, 13.781], [7.307, 14.284, 12.152], [14.059, 1.784, 4.283], [2.218, 7.738, 4.17], [10.864, 13.153, 13.021], [3.578, 3.445, 12.117], [8.395, 9.991, 6.626], [14.34, 10.001, 2.529], [2.942, 7.309, 12.05], [14.008, 3.412, 7.82], [8.69, 11.02, 10.349], [6.591, 3.331, 1.93], [0.094, 6.441, 1.327], [8.123, 13.002, 0.884], [5.403, 9.901, 13.409], [11.321, 10.299, 14.85], [0.115, 10.103, 10.115], [8.501, 7.749, 13.009], [4.526, 5.541, 4.386], [12.029, 6.33, 6.184], [11.436, 14.856, 2.084], [7.797, 9.188, 1.281], [2.046, 11.862, 4.895], [7.569, 13.745, 8.193], [13.095, 10.064, 6.784]], "Te": [[6.02, 1.422, 5.293], [4.055, 11.401, 10.606], [9.675, 2.405, 4.898], [4.503, 1.117, 14.517], [12.831, 3.475, 1.633], [2.088, 2.817, 2.799], [3.747, 5.327, 0.795], [10.652, 4.454, 3.345], [8.856, 4.982, 10.513], [14.336, 13.532, 11.351], [13.329, 6.788, 4.028], [11.166, 10.685, 8.365], [0.847, 5.698, 4.793], [9.701, 1.741, 14.68], [4.91, 14.722, 2.105], [5.826, 6.521, 14.272], [0.74, 2.579, 0.347], [2.359, 0.102, 3.171], [11.922, 4.192, 14.008], [7.797, 3.246, 13.325], [12.172, 7.215, 9.85], [8.933, 5.558, 7.723], [8.22, 6.828, 4.262], [13.001, 6.558, 13.063], [12.737, 10.946, 10.786]]}}, "structure_as_vasp_had_left_it": {"cubic_cell_side_angstrom": 14.854, "positions_angstrom": {"Ge": [[4.023, 10.87, 5.579], [0.247, 1.934, 6.406], [9.998, 9.098, 1.76], [6.505, 2.507, 7.815], [8.944, 14.192, 13.986], [13.534, 7.441, 7.172], [0.403, 11.225, 0.88]], "Sb": [[8.93, 0.099, 2.778], [2.448, 3.13, 9.714], [13.081, 8.566, 0.079], [5.823, 7.691, 5.689], [8.156, 11.233, 4.344], [4.851, 5.917, 10.902], [6.71, 4.358, 4.607], [13.619, 1.234, 9.416], [3.553, 0.529, 6.758], [10.667, 2.814, 7.696], [1.941, 14.848, 14.482], [8.467, 7.824, 10.519], [12.129, 0.161, 4.914], [1.838, 4.784, 13.154], [7.856, 10.152, 13.862], [1.305, 11.368, 7.55], [12.469, 0.554, 13.119], [2.33, 7.776, 0.74], [7.97, 5.15, 1.004], [9.242, 13.529, 10.42], [14.816, 6.898, 10.3], [4.397, 11.967, 14.513], [12.309, 12.119, 2.565], [6.769, 11.376, 8.259]], "Se": [[1.236, 0.8, 12.111], [0.863, 6.736, 7.835], [0.521, 14.759, 7.574], [11.496, 1.971, 11.178], [3.555, 5.249, 8.693], [13.396, 12.767, 4.889], [9.303, 13.522, 4.961], [2.694, 11.264, 1.597], [5.95, 8.113, 9.891], [5.224, 9.555, 3.964], [2.523, 12.077, 12.716], [6.478, 4.97, 7.785], [8.508, 1.872, 8.893], [11.675, 0.275, 7.894], [10.977, 6.988, 1.316], [14.164, 13.31, 1.0], [3.233, 9.557, 7.408], [2.809, 13.013, 9.128], [0.199, 4.252, 10.897], [10.467, 9.886, 3.949], [4.799, 1.382, 9.076], [5.56, 12.581, 6.136], [2.44, 2.903, 6.333], [0.093, 10.067, 13.7], [7.355, 14.003, 12.257], [14.198, 1.72, 4.231], [2.177, 8.163, 3.342], [10.989, 13.238, 13.193], [3.678, 3.209, 12.083], [8.387, 10.046, 6.653], [14.054, 9.973, 2.55], [2.72, 7.087, 11.934], [13.801, 3.376, 7.764], [9.113, 10.942, 10.346], [6.53, 3.386, 2.18], [0.114, 6.458, 0.55], [8.221, 12.981, 1.078], [5.27, 9.747, 13.497], [11.012, 10.433, 0.078], [0.272, 9.867, 10.011], [8.414, 7.703, 13.132], [4.547, 5.786, 4.415], [12.517, 5.885, 5.693], [11.493, 0.192, 2.237], [7.648, 9.149, 1.422], [2.005, 11.9, 4.944], [7.688, 13.747, 8.336], [13.277, 9.735, 6.57]], "Te": [[5.988, 1.475, 5.461], [3.943, 11.359, 10.678], [9.641, 2.544, 4.947], [4.642, 0.923, 14.788], [12.521, 4.072, 0.099], [2.34, 2.758, 2.872], [3.712, 5.254, 0.701], [10.519, 4.503, 3.137], [8.888, 5.025, 10.569], [14.361, 13.752, 11.648], [13.567, 6.281, 3.384], [11.345, 10.39, 8.227], [1.272, 6.065, 4.388], [9.734, 1.735, 14.741], [4.98, 14.434, 2.362], [5.886, 6.361, 14.16], [0.788, 2.439, 0.586], [2.445, 0.049, 3.515], [11.857, 4.881, 12.515], [7.83, 3.442, 13.601], [12.074, 6.725, 9.182], [9.015, 5.644, 7.79], [8.28, 6.811, 4.449], [12.113, 7.78, 12.348], [12.862, 10.709, 10.606]]}}, "notes_on_the_results": {"why_null": "Values of hse06_gap_between_levels_at_gamma_ev that aren't known to be sound are left out. Values of youngs_modulus_gpa, bulk_modulus_gpa and shear_modulus_gpa that aren't known to be sound are left out."}, "run_times": ["melt and quench on a learned NEP in LAMMPS, and an anneal on PET-MAD-S 1.6, 6 runs (96 to 104 atoms): 781 to 891 s each on 4 vCPUs (AMD EPYC).", "r²SCAN+rVV10 relaxation in our DFT code, 6 runs (96 to 104 atoms): 101 to 492 s each on 8 vCPUs (AMD EPYC, Intel Xeon).", "r²SCAN optical spectrum and HSE06 levels in our DFT code, 6 runs (96 to 104 atoms): 143 to 262 s each on 16 vCPUs (AMD EPYC, Intel Xeon)."]}